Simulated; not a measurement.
{"formula": "SnS", "space_group": "P6_3mc", "property": "orbital make-up of the electronic states", "method": {"name": "r²SCAN+rVV10, with Löwdin's projections of the states", "program": "our DFT code", "known_error": "In our tests on 61 crystals, our DFT code and VASP agreed within 0.05 eV on a centre and 1 point on a share nine times in ten, but another choice of orbitals often changes a share by 10 to 60% of itself, and typically moves a centre by 0.1 eV, or by 0.3 for an early metal's d and 0.7 for a metal's p."}, "notes": ["Our DFT code projects the states on free atoms' orbitals, made orthogonal by Löwdin's method, and our own script averages over energy, so counts and shares are approximate.", "A shell's centre is the mean energy of the middle 80% of its filled states, over all its element's atoms, and its marks are the means around their 10% and 90% points. Its count includes its share of the bonds, so a formally empty shell has one too.", "Energies are from the Fermi level, and states are counted down to −17 eV. A shell may have gaps between its marks, so its centre is a mean and needn't be a level. Weight in a distant band can pull a mark far out, and the centre too.", "Densities of states are of both spins, and are converged to about 5%, except beside narrow peaks and in dips. Those at the Fermi level are averaged over about 0.1 eV, so beside a steep edge they take in its tail.", "The rest of the states lies in shells that aren't named, such as most elements' outer s, or in no orbital, as between the atoms.", "These states are calculated without spin–orbit coupling, which would split Sn 5p."], "caution": "The crystal's structure or ground state is in some doubt; see the notes after the results.", "structure": {"cell": {"a": 3.797, "c": 8.699}, "sites": [["Sn", "2a", 0, 0, 0], ["S", "2b", "1/3", "2/3", 0.1675]], "relaxed_in": "r²SCAN+rVV10", "starting_structure": "a calculated one from the Alexandria database"}, "values": {"filled_shells": {"Sn 5s": {"electrons_per_atom": 1.8, "centre_eV": -6.4, "lower_mark_eV": -10.3, "upper_mark_eV": -1.7}, "Sn 5p": {"electrons_per_atom": 1.8, "centre_eV": null, "lower_mark_eV": null, "upper_mark_eV": -1.9}, "S 3p": {"electrons_per_atom": 4.5, "centre_eV": -3.97, "lower_mark_eV": -7.2, "upper_mark_eV": -1.9}}, "states_at_the_fermi_level_per_eV_per_atom": 0.024, "mean_states_per_eV_per_atom_in_ranges_from_the_fermi_level": {"−1.5 to 0 eV": 0.13, "−0.3 to 0 eV": 0.033, "0 to 0.3 eV": 0.038, "0 to 1.5 eV": 0.31}, "shares_at_the_fermi_level_percent": {"S 3p": 42, "Sn 5p": 30, "Sn 5s": 19, "the rest": 9}, "states_at_the_fermi_level_per_eV_per_atom_of_its_element": {"Sn 5s": 0.009, "Sn 5p": 0.015, "S 3p": 0.02}}, "ground_state": {"method": "r²SCAN+rVV10", "program": "our DFT code", "energy_above_hull_meV_per_atom": 108, "magnetic_order": "none"}, "notes_on_the_results": {"notes": ["Part of Sn 5p lies far down, among the s bands, which pull its lower mark down to −13.4 eV, and can pull its centre too, which comes out at −4.84 eV, so neither is given as a value.", "Within 1.5 eV of the Fermi level the density of states, per eV and atom and averaged over about 0.1 eV, is highest (0.59) at the upper end of that range. Within 1.5 eV of the Fermi level it is lowest (0.016) at +0.05 eV.", "The remaining notes are on the crystal's structure and ground state.", "The crystal lies 108 meV per atom above another structure of this formula, a measured one (COD 8104281) in space group Pnma.", "The ground state's bands, in r²SCAN+rVV10, touch or overlap only slightly, and that functional can close a real gap."]}, "run_times": {"this_property": ["Our DFT code, r²SCAN+rVV10 single point with density of states (4 atoms, 484 k-points, 3,200-point k-mesh for the density of states): 20 s on 4 vCPUs (AMD EPYC)."]}}